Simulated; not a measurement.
{"material": "amorphous CaZrO₃ on 4H-SiC", "family": "amorphous insulators on GaN and silicon carbide", "design": {"channel": "4H-SiC", "host": "Zr", "guest": "Ca", "share": 0.5, "nitrogen": 0}, "what": "one cell of amorphous CaZrO₃", "formula": "Ca21Zr21O63", "method": "Quenched from the melt with the learned potential PET-MAD, which also gave the vibrations, and relaxed with its cell in r²SCAN (our DFT code). The gap with vibrations is from one snapshot, so its difference from the gap at rest is noisy. A gap is at Γ. It passes over one filled level for every 20 anions, and up to as many empty ones that are spread over fewer than ten atoms. The optical permittivity is from r²SCAN in VASP.", "check_against_measurements": {"summary": "Barriers for holes were compared with 18 photoemission values from three groups, mostly of simple oxides on GaN. A change of insulator within one group's values was 0.63 eV off, against 1.03 eV for predicting no change, but among the metal oxides alone it was hardly better than predicting no change. Barriers for electrons failed the same check (1.6 eV off, no better than no change), and oxynitrides, the interface's own dipole and the other properties are unchecked.", "properties": {"barrier for holes": {"bar": "missed, with an error in a change of 0.63 eV, where 0.5 was allowed and predicting no change gives 1.03", "least_change_taken_as_resolved": "0.65 eV"}}, "failed": {"barrier for electrons": "an error in a change of 1.63 eV, against a bar of 0.50 and 1.60 for predicting no change"}}, "known_limit": "Against 12 measured cases on GaN and SiC, ten of this method's conduction edges were within about 0.8 eV, as often high as low. MgO's was about 3 eV too low, and that of an oxide of Al and Ti 1.5 eV too high. So a change in the barrier for electrons between insulators was no better than predicting none.", "caveats": ["By our own rule, a cell is partly crystallised if its cations' strongest Bragg peak is over half a perfect crystal's. Glassy ones have 0.15 to 0.4 of it, and some lie between.", "The hybrid's gaps of these glasses can miss those of real films by about 2 eV either way. Silica's is 9.9 eV against a measured 8.9 (Afanas'ev and Stesmans, 2000), and MgO's barriers on GaN are 2.3 eV for holes and 0.1 for electrons, against a measured 1.2 and 2.8 (Supardan and colleagues, 2019)."], "quench_ps": 13.8, "partly_crystallised": false, "density_g_cm3": 4.023, "optical_permittivity_zz": 3.66, "gap_ev": {"r2scan": 4.196, "hse06": 5.231, "dielectric_dependent_pbe0": 6.189, "dielectric_dependent_pbe0_with_vibrations": 5.843}, "cations": {"Ca": {"anions_around": 5.762, "median_bond_angstrom": 2.388}, "Zr": {"anions_around": 5.81, "median_bond_angstrom": 2.094}}, "largest_force_left_ev_angstrom": 0.036, "structure_from_learned_potential": {"lattice_angstrom": [[11.598, 0.0, 0.0], [0.0, 11.598, 0.0], [0.0, 0.0, 11.598]], "sites_fractional": [["O", 0.3011, 0.6698, 0.6472], ["Ca", 0.0796, 0.5575, 0.9824], ["Ca", 0.0216, 0.844, 0.1468], ["Zr", 0.9224, 0.1861, 0.301], ["Ca", 0.4989, 0.7174, 0.8891], ["O", 0.3689, 0.4497, 0.5994], ["O", 0.7475, 0.759, 0.506], ["Ca", 0.6867, 0.3212, 0.3343], ["O", 0.5722, 0.736, 0.7004], ["O", 0.3684, 0.015, 0.0335], ["Ca", 0.7511, 0.1158, 0.5629], ["O", 0.0837, 0.8871, 0.7884], ["O", 0.8873, 0.5835, 0.6353], ["Ca", 0.361, 0.3732, 0.0197], ["O", 0.7486, 0.3165, 0.9532], ["O", 0.1416, 0.4974, 0.1623], ["O", 0.5055, 0.7064, 0.484], ["O", 0.8994, 0.56, 0.0608], ["O", 0.7101, 0.0773, 0.946], ["Ca", 0.5711, 0.834, 0.1404], ["O", 0.5489, 0.3931, 0.0613], ["O", 0.7418, 0.4495, 0.1843], ["Ca", 0.0951, 0.9884, 0.3711], ["O", 0.7888, 0.1951, 0.1803], ["O", 0.4636, 0.2557, 0.891], ["O", 0.1543, 0.0299, 0.5461], ["O", 0.5608, 0.4724, 0.3446], ["Zr", 0.8078, 0.901, 0.3478], ["O", 0.1259, 0.9556, 0.0247], ["O", 0.1447, 0.3944, 0.6734], ["O", 0.0219, 0.5402, 0.4339], ["Zr", 0.7294, 0.9297, 0.8305], ["Zr", 0.2644, 0.5034, 0.7566], ["Zr", 0.4684, 0.599, 0.6251], ["O", 0.3219, 0.9315, 0.72], ["O", 0.2556, 0.6749, 0.3493], ["O", 0.5977, 0.2079, 0.4848], ["O", 0.6911, 0.2333, 0.7212], ["Zr", 0.2654, 0.6251, 0.1924], ["O", 0.3941, 0.509, 0.1735], ["Ca", 0.5953, 0.4174, 0.8762], ["Zr", 0.8593, 0.3841, 0.0672], ["O", 0.8752, 0.0373, 0.7711], ["O", 0.6648, 0.9704, 0.435], ["O", 0.6485, 0.9672, 0.6798], ["O", 0.9356, 0.0112, 0.2344], ["Zr", 0.1459, 0.3464, 0.2487], ["Ca", 0.3444, 0.104, 0.8572], ["O", 0.6274, 0.5314, 0.5987], ["Zr", 0.8128, 0.2039, 0.833], ["Zr", 0.3184, 0.0316, 0.5819], ["Ca", 0.9112, 0.5509, 0.2599], ["O", 0.893, 0.9077, 0.994], ["O", 0.5302, 0.2047, 0.2493], ["Zr", 0.593, 0.8555, 0.5595], ["Zr", 0.578, 0.5294, 0.1603], ["O", 0.9309, 0.1425, 0.9794], ["Ca", 0.2415, 0.2853, 0.5383], ["O", 0.4757, 0.9659, 0.2605], ["O", 0.8001, 0.5271, 0.4183], ["Zr", 0.2233, 0.7884, 0.7652], ["Zr", 0.2789, 0.8719, 0.0641], ["O", 0.2774, 0.2776, 0.168], ["O", 0.7305, 0.9331, 0.1947], ["O", 0.1571, 0.7197, 0.0873], ["Zr", 0.0274, 0.0113, 0.9016], ["Ca", 0.9109, 0.4068, 0.5569], ["O", 0.9351, 0.2807, 0.7297], ["O", 0.3501, 0.1766, 0.6633], ["Ca", 0.5163, 0.2771, 0.6502], ["O", 0.384, 0.7578, 0.1527], ["O", 0.159, 0.6258, 0.8144], ["Ca", 0.5827, 0.2037, 0.048], ["Ca", 0.201, 0.5723, 0.4917], ["Zr", 0.9336, 0.6749, 0.4915], ["Ca", 0.9939, 0.9404, 0.6265], ["Ca", 0.4117, 0.3524, 0.3088], ["Ca", 0.3742, 0.8265, 0.347], ["O", 0.2336, 0.3998, 0.384], ["O", 0.5945, 0.6431, 0.0385], ["O", 0.9944, 0.3779, 0.9493], ["Zr", 0.8183, 0.0419, 0.084], ["Ca", 0.3215, 0.092, 0.209], ["O", 0.1393, 0.1444, 0.8448], ["O", 0.8478, 0.2527, 0.4369], ["Zr", 0.5212, 0.0842, 0.3776], ["O", 0.6351, 0.8488, 0.9456], ["O", 0.2197, 0.4076, 0.8925], ["O", 0.7182, 0.5626, 0.8441], ["O", 0.3561, 0.1406, 0.4191], ["Ca", 0.7751, 0.6929, 0.9765], ["O", 0.0551, 0.7709, 0.5511], ["O", 0.9003, 0.0011, 0.456], ["O", 0.094, 0.1866, 0.3265], ["O", 0.8078, 0.7823, 0.785], ["Zr", 0.0825, 0.305, 0.8212], ["O", 0.4377, 0.5426, 0.8015], ["O", 0.4488, 0.94, 0.5016], ["Zr", 0.6499, 0.6054, 0.4144], ["Zr", 0.7408, 0.6418, 0.7031], ["O", 0.3171, 0.7906, 0.9073], ["O", 0.9152, 0.7616, 0.3204], ["O", 0.963, 0.3434, 0.2165], ["O", 0.2193, 0.9227, 0.2388], ["O", 0.6436, 0.6864, 0.2654]]}, "structure_after_r2scan": {"lattice_angstrom": [[11.846, -0.034, 0.113], [-0.034, 11.424, 0.313], [0.113, 0.313, 11.493]], "sites_fractional": [["O", 0.3026, 0.6768, 0.6509], ["Ca", 0.0835, 0.5579, 0.9931], ["Ca", 0.0112, 0.8324, 0.1412], ["Zr", 0.9206, 0.1758, 0.3156], ["Ca", 0.4957, 0.725, 0.8951], ["O", 0.3794, 0.4596, 0.6097], ["O", 0.7489, 0.7657, 0.5016], ["Ca", 0.684, 0.3128, 0.3266], ["O", 0.5752, 0.74, 0.7047], ["O", 0.3614, 0.0168, 0.0286], ["Ca", 0.7415, 0.1239, 0.562], ["O", 0.0831, 0.8878, 0.7799], ["O", 0.8856, 0.592, 0.6353], ["Ca", 0.3672, 0.3724, 0.0216], ["O", 0.7534, 0.3178, 0.9517], ["O", 0.1471, 0.4943, 0.1727], ["O", 0.5137, 0.7109, 0.4842], ["O", 0.9048, 0.563, 0.0655], ["O", 0.7182, 0.0827, 0.9441], ["Ca", 0.5734, 0.8334, 0.1398], ["O", 0.5517, 0.3952, 0.0511], ["O", 0.7401, 0.4475, 0.1806], ["Ca", 0.0966, 0.9673, 0.3763], ["O", 0.7993, 0.1966, 0.1804], ["O", 0.4677, 0.2573, 0.8784], ["O", 0.1586, 0.0369, 0.5465], ["O", 0.5625, 0.4635, 0.3505], ["Zr", 0.809, 0.9033, 0.3449], ["O", 0.1211, 0.9495, 0.0199], ["O", 0.155, 0.3982, 0.6771], ["O", 0.0225, 0.542, 0.4389], ["Zr", 0.7326, 0.9362, 0.83], ["Zr", 0.2699, 0.5035, 0.7625], ["Zr", 0.4694, 0.6074, 0.6328], ["O", 0.3257, 0.9342, 0.7226], ["O", 0.2713, 0.6567, 0.3608], ["O", 0.5853, 0.2067, 0.4812], ["O", 0.6989, 0.2557, 0.7124], ["Zr", 0.2722, 0.6182, 0.201], ["O", 0.3969, 0.4991, 0.1785], ["Ca", 0.6005, 0.4183, 0.8643], ["Zr", 0.8598, 0.3797, 0.0701], ["O", 0.8747, 0.0477, 0.7626], ["O", 0.6687, 0.9786, 0.4294], ["O", 0.6522, 0.9727, 0.678], ["O", 0.9384, 0.005, 0.2297], ["Zr", 0.1461, 0.3354, 0.254], ["Ca", 0.3398, 0.1101, 0.8501], ["O", 0.6266, 0.5335, 0.6095], ["Zr", 0.8153, 0.2136, 0.8264], ["Zr", 0.3233, 0.0326, 0.5749], ["Ca", 0.9159, 0.5404, 0.262], ["O", 0.8912, 0.9086, 0.9904], ["O", 0.5324, 0.206, 0.2405], ["Zr", 0.5999, 0.8596, 0.5591], ["Zr", 0.5759, 0.5226, 0.1598], ["O", 0.9376, 0.1467, 0.9683], ["Ca", 0.182, 0.2463, 0.5418], ["O", 0.4817, 0.9607, 0.2578], ["O", 0.7999, 0.5361, 0.4202], ["Zr", 0.2259, 0.7902, 0.7715], ["Zr", 0.2733, 0.8706, 0.0695], ["O", 0.2753, 0.2715, 0.1718], ["O", 0.7316, 0.9357, 0.1936], ["O", 0.1586, 0.7182, 0.1018], ["Zr", 0.0282, 0.0094, 0.8939], ["Ca", 0.8837, 0.4098, 0.5628], ["O", 0.9429, 0.2927, 0.7266], ["O", 0.3436, 0.1799, 0.6493], ["Ca", 0.5074, 0.2858, 0.646], ["O", 0.3847, 0.7552, 0.1538], ["O", 0.1617, 0.6234, 0.8203], ["Ca", 0.5843, 0.2022, 0.0393], ["Ca", 0.2025, 0.5422, 0.4998], ["Zr", 0.9308, 0.6775, 0.4812], ["Ca", 0.9865, 0.9504, 0.623], ["Ca", 0.4078, 0.3382, 0.3302], ["Ca", 0.3819, 0.816, 0.3525], ["O", 0.2269, 0.3777, 0.3964], ["O", 0.5956, 0.6466, 0.04], ["O", 0.9931, 0.3856, 0.9513], ["Zr", 0.8269, 0.0476, 0.0823], ["Ca", 0.3304, 0.0869, 0.206], ["O", 0.1389, 0.1452, 0.834], ["O", 0.8395, 0.2605, 0.4373], ["Zr", 0.5239, 0.0789, 0.3718], ["O", 0.6323, 0.8561, 0.9439], ["O", 0.222, 0.3985, 0.9002], ["O", 0.7259, 0.5636, 0.848], ["O", 0.3592, 0.1304, 0.4065], ["Ca", 0.7768, 0.6903, 0.9791], ["O", 0.0323, 0.8075, 0.5095], ["O", 0.8933, 0.0221, 0.4452], ["O", 0.0855, 0.1811, 0.3493], ["O", 0.808, 0.7889, 0.7822], ["Zr", 0.0821, 0.3102, 0.8278], ["O", 0.4355, 0.5472, 0.8139], ["O", 0.4555, 0.9382, 0.5039], ["Zr", 0.6454, 0.5998, 0.4153], ["Zr", 0.7422, 0.649, 0.7037], ["O", 0.3132, 0.7877, 0.9145], ["O", 0.9041, 0.7573, 0.3079], ["O", 0.9683, 0.3387, 0.2175], ["O", 0.2264, 0.9198, 0.2429], ["O", 0.6338, 0.6821, 0.2638]]}, "run_times": ["r²SCAN and HSE06 on the channel's crystal in our DFT code (8 atoms): 8 s on 16 vCPUs (Intel Xeon).", "melt, quench and vibrations of the glass with PET-MAD, 6 runs (105 atoms): 1,659 to 1,747 s each on 4 vCPUs (AMD EPYC).", "r²SCAN relaxation of the glass in our DFT code, 6 runs (105 atoms): 138 to 1,186 s each on 16 vCPUs (AMD EPYC, Intel Xeon).", "levels of the glass in our DFT code, once with HSE06 and twice with dielectric-dependent PBE0, 6 runs (105 atoms): 215 to 471 s each on 16 vCPUs (AMD EPYC, Intel Xeon).", "melt and quench of the insulator on the channel with PET-MAD, 10 runs (275 atoms): 671 to 1,191 s each on 16 vCPUs (AMD EPYC, Intel Xeon).", "r²SCAN relaxation of the stack in our DFT code, 10 runs (371 atoms): 197 to 833 s each on 16 vCPUs (AMD EPYC, Intel Xeon)."]}